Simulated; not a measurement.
{"formula": "RbTlGe2Br6", "space_group": "C2/c", "property": "relaxed structure and formation energy", "method": {"name": "r²SCAN+rVV10", "program": "our DFT code"}, "notes": ["DFT took every step of the relaxation. No distortion of lower symmetry was looked for, except any that an order of spins or orbitals brings, so the crystal may be unstable against one.", "The values with spin–orbit coupling rest on a further run, with no atom moved. All the others leave it out. In our tests on six compounds, our DFT code and VASP differed by 0.01 eV per atom on average in the coupling's effect on the formation energy.", "The hull is built from a list of measured and predicted phases of these elements, in the same method. Most of those were relaxed by a learned potential and then loosely by DFT, which in a few left the potential's cell as it was.", "Without spin–orbit coupling, which lowers free atoms of Tl, Pb, Bi and Po, the cohesive energy is too high.", "A label such as Br1 counts that element's sites, in the structure's order.", "The formation energy is relative to bcc Rb, hcp Tl, diamond Ge and solid Br₂.", "Our list of phases has no other structure of this formula, so none was compared.", "Without spin–orbit coupling, the gap in r²SCAN+rVV10 of a halide of Tl or Pb is typically about 10% too narrow."], "caution": "Some of these results are doubtful; see the notes after them.", "structure": {"cell": {"a": 10.511, "b": 15.156, "c": 11.46, "beta": 131.91}, "sites": [["Rb", "4e", 0, 0.0461, 0.25], ["Tl", "4e", 0, 0.7786, 0.25], ["Ge", "8f", 0.0463, 0.3676, 0.1251], ["Br", "8f", 0.1897, 0.0623, 0.6402], ["Br", "8f", 0.1224, 0.4023, 0.9648], ["Br", "8f", 0.1695, 0.2146, 0.1969]], "relaxed_in": "r²SCAN+rVV10", "before_relaxation": {"source": "a calculated one from the Alexandria database", "space_group": "C2/c", "cell": {"a": 11.644, "b": 16.001, "c": 10.333, "beta": 118.84}, "sites": [["Rb", "4e", 0, 0.0825, 0.25], ["Tl", "4e", 0, 0.7391, 0.25], ["Ge", "8f", 0.1378, 0.3936, 0.1896], ["Br", "8f", 0.118, 0.0889, 0.6381], ["Br", "8f", 0.1394, 0.4444, 0.9625], ["Br", "8f", 0.1566, 0.2385, 0.1442]]}}, "values": {"formation_energy_eV_per_atom": -0.934, "energy_above_hull_meV_per_atom": 36, "cohesive_energy_eV_per_atom": 2.95, "band_gap_eV": 3.4, "gap_is_direct": false, "least_direct_gap_eV": 3.51, "density_g_per_cm3": 4.47, "volume_Å3_per_atom": 33.96, "magnetic_order": "none", "formation_energy_with_spin_orbit_eV_per_atom": -0.913, "band_gap_with_spin_orbit_eV": 3.31, "least_direct_gap_with_spin_orbit_eV": 3.44, "dimensions_of_bonding": 3, "is_polar": false, "nearest_neighbours_Å": {"Ge–Br": 2.47, "Tl–Br": 3.25, "Rb–Br": 3.39}, "neighbours": {"Rb": "8 Br at 3.39 to 3.72 Å and 1 Tl at 4.05 Å", "Tl": "8 Br at 3.25 to 3.84 Å and 1 Rb at 4.05 Å [2 more Br at 4.15 Å]", "Ge": "3 Br (1 at 2.47, 1 at 2.50 and 1 at 2.51 Å) [GeBr₃ trigonal pyramid]", "Br1": "1 Ge at 2.47 Å, 2 Rb at 3.41 and 3.48 Å and 1 Tl at 3.84 Å", "Br2": "1 Ge at 2.50 Å, 2 Tl at 3.32 and 3.55 Å and 1 Rb at 3.72 Å", "Br3": "1 Ge at 2.51 Å, 1 Tl at 3.25 Å and 1 Rb at 3.39 Å"}, "shortest_distances_of_other_pairs_Å": {"Ge–Ge": 3.59}, "lowest_mixture_of_other_formulas": [{"formula": "TlGeBr3", "space_group": "P2_12_12_1", "share_of_atoms": 0.5, "formation_energy_eV_per_atom": -0.75, "structure_is_by_analogy": true}, {"formula": "RbGeBr3", "space_group": "P2_12_12_1", "share_of_atoms": 0.5, "formation_energy_eV_per_atom": -1.19, "structure_is_by_analogy": true}], "energy_above_that_mixture_meV_per_atom": 36}, "notes_on_the_results": {"notes": ["The crystal's relaxation moved far from the starting structure.", "Through its 8 Br, Tl shares faces with 2 Ge, edges with 2 Tl, and corners with 2 Ge. Through its 3 Br, Ge shares a face with 1 Tl, and a corner with 1 Tl. That count leaves out Rb.", "Started from a learned potential's guess instead, DFT relaxes the crystal into another form, which isn't clearly lower.", "The RbGeBr₃ in the mixture lies 4 meV per atom below a measured form, which is in space group Pna2_1 (COD 1541040).", "No moments survive from a start with parallel spins.", "The band gap is indirect, from a point near k = (0.72, 0, −0.31) to a point near k = (0.5, 0, −0.7). The least direct gap lies at a point near k = (0.54, 0.02, −0.81). Here k is in the reciprocal axes of the conventional cell."], "on_the_method": {"known_error": "On compounds with a large volume per atom in our tests, it missed measured formation enthalpies by 0.06 eV per atom and volumes by 1.7% on average. Its competing phases and elements may have used any of our builds. Put on one zero, their energies agreed within 0.13 meV per atom in nine of ten, but about one magnetic run in fifty ended in another state."}}, "run_times": {"relaxation_and_ground_state": ["The learned potential PET-MAD, first guess at the structure, which DFT may not use (20 atoms): 18 s on 4 vCPUs (AMD EPYC).", "Our DFT code, r²SCAN+rVV10 single point, 3 runs (20 atoms): from 15 s (18 k-points, spin-polarised) to 22 s (80 k-points) on 16 vCPUs (Intel Xeon), summing to 53 s.", "Our DFT code, r²SCAN+rVV10 single point (20 atoms, 12 k-points): 17 s on 4 vCPUs (Intel Xeon).", "Our DFT code, r²SCAN+rVV10 relaxation, 5 runs (20 atoms): from 8 s (18 k-points, 2 steps) to 32 s (8 k-points, 13 steps) on 16 vCPUs (Intel Xeon), summing to 97 s.", "Our DFT code, r²SCAN+rVV10 single point with band energies, 4 runs (20 atoms, 18 k-points): from 15 s (bands at 7 k-points) to 27 s (bands at 46 k-points) on 16 vCPUs (Intel Xeon), summing to 80 s.", "Our DFT code, r²SCAN+rVV10+SOC single point with band energies (20 atoms, 12 k-points, bands at 11 k-points): 22 s on 16 vCPUs (Intel Xeon).", "Together these used 70 vCPU-minutes."]}}